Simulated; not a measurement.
{"formula": "Y6BiAs3Se2", "space_group": "C2/m", "property": "relaxed structure and formation energy", "method": {"name": "r²SCAN+rVV10", "program": "dft"}, "notes": ["A learned potential took the relaxation's first steps, and DFT finished it. No distortion of lower symmetry was looked for, except any that an order of spins or orbitals brings, so the crystal may be unstable against one.", "The values with spin–orbit coupling rest on a further run, with no atom moved. All the others leave it out.", "The hull is built from a list of measured and predicted phases of these elements, in the same method. Most of those were relaxed by a learned potential and then loosely by DFT, which in a few left the potential's cell as it was.", "In our tests the cohesive energies of 22 transition metals missed by 0.4 eV per atom on average, and a compound carries its elements' errors in proportion.", "Without spin–orbit coupling, which lowers free atoms of Tl, Pb, Bi and Po, the cohesive energy is too high.", "The states at the Fermi level are averaged over about 0.1 eV.", "A label such as Y1 counts that element's sites, in the structure's order.", "The formation energy is relative to hcp Y (ferromagnetic in r²SCAN+rVV10, unlike the real metal; the moments lower that metal by about 40 meV per Y atom), rhombohedral Bi, grey As and trigonal Se.", "Our list of phases has no other structure of this formula, so none was compared."], "structure": {"cell": {"a": 18.117, "b": 4.139, "c": 8.335, "beta": 103.76}, "sites": [["Y", "4i", 0.1644, 0, 0.5902], ["Y", "4i", 0.1729, 0, 0.078], ["Y", "4i", 0.4982, 0, 0.2655], ["Bi", "2a", 0, 0, 0], ["As", "2c", 0, 0, 0.5], ["As", "4i", 0.3337, 0, 0.1689], ["Se", "4i", 0.3313, 0, 0.6637]], "relaxed_in": "r²SCAN+rVV10", "before_relaxation": {"source": "a calculated one from the Alexandria database", "space_group": "C2/m", "cell": {"a": 18.233, "b": 4.168, "c": 8.385, "beta": 103.76}, "sites": [["Y", "4i", 0.1644, 0, 0.5905], ["Y", "4i", 0.1734, 0, 0.0782], ["Y", "4i", 0.4983, 0, 0.2665], ["Bi", "2a", 0, 0, 0], ["As", "2c", 0, 0, 0.5], ["As", "4i", 0.3341, 0, 0.1689], ["Se", "4i", 0.3313, 0, 0.6636]]}}, "values": {"formation_energy_eV_per_atom": -1.818, "energy_above_hull_meV_per_atom": 27, "cohesive_energy_eV_per_atom": 5.42, "band_gap_eV": 0.0, "states_at_fermi_level_per_eV_per_atom": 0.29, "unenhanced_sommerfeld_coefficient_mJ_per_K2_per_mol_of_atoms": 0.69, "density_g_per_cm3": 6.15, "volume_Å3_per_atom": 25.3, "magnetic_order": "none", "formation_energy_with_spin_orbit_eV_per_atom": -1.816, "band_gap_with_spin_orbit_eV": 0.0, "states_at_fermi_level_with_spin_orbit_per_eV_per_atom": 0.3, "dimensions_of_bonding": 3, "is_polar": false, "nearest_neighbours_Å": {"Y–As": 2.83, "Y–Se": 2.94, "Y–Bi": 3.04}, "neighbours": {"Y1": "3 As (2 at 2.88 and 1 at 2.89 Å) and 3 Se (1 at 2.94 and 2 at 2.97 Å) [YAs₃Se₃ octahedron]", "Y2": "3 As (1 at 2.83 and 2 at 2.90 Å), 2 Se at 3.00 Å and 1 Bi at 3.04 Å", "Y3": "3 As (2 at 2.84 and 1 at 2.90 Å), 1 Se at 3.00 Å and 2 Bi at 3.04 Å [YAs₃Se, with angles of 91, 92, 94 and 175°]", "Bi": "6 Y at 3.04 Å [octahedron, angles 86 to 94°]", "As1 and As2": "6 Y at 2.83 to 2.90 Å", "Se": "6 Y (1 at 2.94, 2 at 2.97 and 3 at 3.00 Å)"}, "shortest_distances_of_other_pairs_Å": {"Y–Y": 3.89}, "lowest_mixture_of_other_formulas": [{"formula": "Y3As2Se", "space_group": "Immm", "share_of_atoms": 0.5, "formation_energy_eV_per_atom": -1.972, "structure_is_from": "OQMD"}, {"formula": "Y2AsSe", "space_group": "I4_1/amd", "share_of_atoms": 0.333, "formation_energy_eV_per_atom": -2.007, "structure_is_by_analogy": true}, {"formula": "YBi", "space_group": "Fm-3m", "share_of_atoms": 0.167, "formation_energy_eV_per_atom": -1.141, "structure_is_from": "the Materials Project"}], "energy_above_that_mixture_meV_per_atom": 27}, "notes_on_the_results": {"notes": ["Through its 3 As and 3 Se, Y1 shares edges with 12 Y, and corners with 6 Y (Y–As/Se–Y 178 to 180°). Through its 3 As and 2 Se, Y2 shares edges with 8 Y, and corners with 9 Y (Y–As/Se–Y 93 to 180°). Through its 3 As and 1 Se, Y3 shares edges with 5 Y, and corners with 10 Y (Y–As/Se–Y 93 to 180°). That count leaves out Bi.", "No lower state came from starting with parallel spins."], "on_the_method": {"known_error": "On compounds with a large volume per atom in our tests, it missed measured formation enthalpies by 0.06 eV per atom and volumes by 1.7% on average. Its competing phases and elements may have used any of our builds. Put on one zero, their energies agreed within 0.13 meV per atom in nine of ten, but about one magnetic run in fifty ended in another state."}}, "run_times": {"relaxation_and_ground_state": ["The learned potential PET-MAD, first guess at the structure, which DFT may not use (12 atoms): 10 s on 4 vCPUs (AMD EPYC).", "r²SCAN+rVV10 single point (12 atoms, 36 k-points, spin-polarised): 19 s on 4 vCPUs (AMD EPYC).", "r²SCAN+rVV10 single point, 4 runs (12 atoms): from 7 s (120 k-points, light settings) to 14 s (288 k-points) on 16 vCPUs (AMD EPYC), summing to 41 s.", "r²SCAN+rVV10 relaxation (12 atoms, 135 k-points, 5 steps): 14 s on 16 vCPUs (AMD EPYC).", "r²SCAN+rVV10 single point with band energies (12 atoms, 160 k-points, bands at 225 k-points): 17 s on 16 vCPUs (AMD EPYC).", "r²SCAN+rVV10 single point with density of states (12 atoms, 80 k-points, 640-point k-mesh for the density of states): 20 s on 16 vCPUs (AMD EPYC).", "r²SCAN+rVV10+SOC single point with density of states (12 atoms, 80 k-points, 640-point k-mesh for the density of states): 64 s on 16 vCPUs (AMD EPYC).", "Together these used 44 vCPU-minutes."]}}